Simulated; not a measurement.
{"series": "Scattering at Ru2Al3(110), with adsorbed oxygen", "what_changes": "its amount", "about": "These values are gathered from the members' own records, and the series may have further members that aren't given here. A pair of members is compared in the methods that have both. The methods disagree on it if two put it in opposite orders, each by more than any stated margin, and it's otherwise too close to tell if one is within that margin. Signs are counted likewise. A percentage is null where the mean size is within the margin. Agreement between methods doesn't show that they're right.", "quantities": [{"quantity": "drift_lost", "methods_and_checks": ["Plane-wave PAW DFT in the DFT code gave the probabilities with which the face reflects each Bloch state at the Fermi level of a half-infinite crystal into each other one. Boltzmann's equation then gave what that costs a current along the face, with the crystal's own band velocities and one mean free path for all states. Nothing is fitted. Structures were relaxed in r²SCAN (with rVV10 under a sheet), in cells about 1 nm wide, but for steps and ordered layers. A learned potential first relaxed any defects and roughness, and annealed or melted any cover that was laid at random, which may have ordered. All methods share those structures. Faces and their endings were chosen by their geometry, and not by their energies. drift_lost is 0 for a face that keeps every electron's velocity along it, and 1 for a diffuse one, and it passes 1 where electrons are turned back. One minus it is the specularity that gives a thick film the same resistivity under Fuchs' boundary condition on this crystal's own Fermi surface. That isn't the one that the free-electron formula would fit, nor the share that keeps its wavevector. The added resistivity times the thickness is for one such face on a film that is much thicker than the mean free path, and doesn't depend on that path. Both are means over the current's directions in the face, unless one is named. A point defect's cross-section is the rise in drift_lost over the flat bare face's, times the area for each defect. The atoms are frozen. Left out are roughness on scales beyond the cell, any conduction by surface states or by a covering layer itself, collisions while an electron lingers at the face, and a thin film's own quantised bands. This method missed its lab check. The main method differed from 14 measured rises in resistivity of thin single-crystal films, of 6 elemental metals, by a factor of 1.8 on average (all too low), with a guessed roughness or cover and the other face diffuse. In the one magnet it was over fourfold too low. It differed from 12 measured effects of covering or roughening a face by a factor of 2.0 on average, and on differences between one metal's covers did hardly better than predicting none. Nearly all of those measurements are from one laboratory. No compound has a firm check. Earlier calculations of scattering at faces missed too. For adsorbates in eight small cells, a cutoff of 570 eV, a thicker slab and a denser self-consistent mesh each moved drift_lost by at most 1.5%, four times the summed k-points by at most 3% (but one bare face's by 7%), and a deeper and finer relaxation by at most 6%. Cells 1.5 times as wide moved it by at most 3% for four rough faces and by +13% for an oxidised one, and raised four lone adsorbates' cross-sections by 0 to 23%. A smearing of 0.2 eV can itself change a face's reflections. Quantum wave packets, in tight-binding models fitted to DFT, were run on wide unrelaxed films 4 to 10 nm thick, with a lifetime of 15 fs. Their rise over the bulk's resistivity was the following multiple of this model's for the same finite film: 1.07 to 1.4 for rough Cu(111) and Cu(100), 1.4 to 1.6 for rough Rh(111), 1.6 to 2.4 for rough Mo(100), 0.8 to 0.9 for flat Cu(111), 1.2 to 1.3 for flat Rh(111), and 1.6 to 1.9 for flat Mo(100). On flat Cu(100) they gave a rise of 2 to 4%, where this model gives under 0.5%."], "members": [{"member": "flat and bare", "r²SCAN": 0.419, "PBEsol": 0.392, "LAK": 0.407}, {"member": "one adsorbed O in the cell", "note": "It has one in each 155 Å².", "r²SCAN": 0.748, "PBEsol": 0.711, "LAK": 0.759}, {"member": "about 8 O atoms on each nm², laid at random and annealed", "note": "Its two samples' drift_lost differs by 0.09.", "r²SCAN": 0.769, "PBEsol": 0.777, "LAK": 0.781}, {"member": "about 16 O atoms on each nm², laid at random and annealed", "note": "Its two samples' drift_lost differs by 0.08. Its own record has a doubt.", "r²SCAN": 0.843, "PBEsol": 0.841, "LAK": 0.852}], "agreement": {"margin": 0.02, "all methods": {"on_each_member's_sign": {"agree": 4, "disagree": 0}, "on_each_pair's_order": {"agree": 6, "disagree": 0}}, "PBEsol against r²SCAN": {"on_each_member's_sign": {"agree": 4, "disagree": 0}, "on_each_pair's_order": {"agree": 6, "disagree": 0}, "mean_difference": -0.0145, "mean_absolute_difference_as_percent_of_the_mean_size": 2.7, "mean_absolute_difference_in_changes_between_members_as_percent_of_their_mean_size": 12.4}, "LAK against r²SCAN": {"on_each_member's_sign": {"agree": 4, "disagree": 0}, "on_each_pair's_order": {"agree": 6, "disagree": 0}, "mean_difference": 0.005, "mean_absolute_difference_as_percent_of_the_mean_size": 1.6, "mean_absolute_difference_in_changes_between_members_as_percent_of_their_mean_size": 5.7}}}]}